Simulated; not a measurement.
{"film": "amorphous Ga–Zn oxide (Ga:Zn = 5:1)", "defect": "one added H", "method": "Plane-wave PAW DFT in VASP 6.6.1, with the potentials In_d, Ga_d_GW, Zn, O and H, at 450 eV, in a periodic amorphous cell of about 72 metal atoms, made self-consistent at the one k-point (¼, ¼, ¼). Each run begins with a rough one in PBEsol, which in a charged cell gives a BRMIX warning, as it starts from neutral atoms. Every run is a single point at a structure that r²SCAN relaxed in our DFT code, in a cell that a learned potential had quenched. A defect's structure is a minimum from a search about one site. It needn't be the lowest there, nor its charge the stable one. The cell has one defect for about 100 O, and a uniform background cancels any charge. Its O are matched to the perfect film's by the least movement, which also names any vacant site, and a distance from the defect is from the nearest of that site and its H. r²SCAN and LAK are meta-GGAs, and HSE06 is a screened hybrid. A shift is a core electron's binding energy, as XPS sees it, less its element's mean in the perfect cell. An initial-state shift has no hole, and is that of the depth of r²SCAN's 1s level, for the metals too. A shift with the hole comes from the cost in total energy of taking an electron from one atom's O 1s, In 3d, Ga 2p or Zn 2p shell and out of the cell, while the valence electrons relax, without spin, and the atoms and the other core electrons are held. That cost less the 1s level's depth is set against its mean over eight O, or two atoms of that metal, drawn at random from the perfect cell, and the difference is added to the initial-state shift. A defect's cell is aligned with the perfect one on the levels of the half of the atoms that lie furthest from the defect. The atoms described are any hydroxyl's O, the nearest metal to any H on metal and, where electrons are trapped, the nearby metal or pair of metals whose spheres gain most s electrons in r²SCAN. Beside an H, those must also match the metals that hold the electrons in our DFT code. If that leaves no O or no metal, the most changed one is added, which is that within 4 Å whose 1s level the defect moves most, up or down. In, Ga and Zn count as bonded to O within 2.65, 2.35 and 2.5 Å, and to H within 2.45, 2.2 and 2.25, and H to O within 1.3.", "film's_making": "The film is modelled by 8 cubic, periodic and stoichiometric cells of 174 atoms, with no surface and no hydrogen of their own. A learned potential cooled each from a melt, at 10 K/ps from 1,900 to 700 K, at no pressure. r²SCAN relaxed the cells to zero pressure, though a cube keeps a shear stress of about 1 GPa, and aged them: it put a vacancy (neutral, and +2) or a proton at each O, or a hydride beside each metal atom, relaxed, undid that and relaxed again, and kept any form that was over 0.04 eV lower with no O–O or metal–metal bond. A wider search can still find lower ones. A sputtered or ALD film isn't made so, and its structure may differ.", "known_errors": "An initial-state shift can have the wrong sign beside a defect: in our first 450 or so defects, r²SCAN's hole added 0.4 to 1.0 eV at a hydroxyl, and took 0.3 to 1.0 eV from a metal with trapped electrons, 0.2 ± 0.1 from a hydride's metal and 0.1 ± 0.2 from an O beside a vacancy. Beside a charged defect that was alone, with no free carriers, the shifts would be roughly 0.2 eV higher for each positive charge and lower for each negative one, which can be 100% of them, and that isn't added. The few drawn atoms leave the zero of the shifts with a hole unsure by about 0.04 eV, or 8% of a shift of 0.5 eV. In five defects' cells, a cutoff of 600 eV or four k-points moved r²SCAN's shifts by at most 0.01 eV, or 2% of their mean size. Between gases, such shifts were within about 5% of those of PySCF with all electrons, though each metal had only two or three gases. No larger cell was tried, and no second code has repeated a film.", "lab_check": "Against hydroxyls' measured O 1s shifts in eight crystalline hydroxides and oxyhydroxides, r²SCAN's were 14% (0.16 eV) off on average, mostly too small, which passes our bar of 25%. LAK's and HSE06's were 12% off. In amorphous InGaZnO₄, ZnGa₂O₄ and ZnAl₂O₄, seven separations of O 1s from a metal's line, less the same in that metal's own oxide, were 92% (0.23 eV) off in r²SCAN, which misses that bar, though the sources themselves scatter by 0.1 to 0.3 eV. The shifts of metal–metal bonds in GaSe and InSe had the right sign and were 33% too small, but are too few for a test. No shift at a vacancy or a hydride was checked.", "series": "XPS shifts: added H atoms in amorphous Ga–Zn oxide (Ga:Zn = 5:1)", "cell": {"name": "cell 8, site 146", "atoms_with_no_defect": "Ga60 Zn12 O102", "side_Å": 12.8, "film's_density_g/cm³": 5.2}, "charge": "+1", "hydrogen_is": "a hydroxyl", "atoms_within_4_Å_of_the_defect_or_described_below,_by_their_numbers_in_this_cell,_xyz_in_Å": "H 174: 0.00 0.00 0.00; O 112: 0.36 -0.79 0.45; O 80: -1.05 1.53 -0.89; Ga 46: 0.73 -2.18 -0.71; Zn 67: -1.07 -1.29 1.88; O 146: -1.78 0.47 2.24; O 108: 2.94 0.45 -0.13; Ga 30: -0.39 1.40 -2.61; Ga 33: 2.63 -0.19 1.62; Ga 34: -2.76 0.73 -1.40; O 79: -3.18 -0.15 0.15; O 105: -1.72 0.03 -2.76; O 110: 1.07 -1.84 -2.47; Zn 65: -0.84 3.19 0.09; O 96: 1.33 -0.28 3.06; O 128: -0.83 -3.04 -1.24; O 148: 1.16 3.42 -0.47; O 86: 0.53 2.57 2.58; O 157: 1.27 1.03 -3.32; O 81: -2.38 -2.64 1.35; Ga 24: -1.02 1.75 3.23; O 130: 0.12 -2.68 2.75; Zn 71: 2.87 2.51 -0.50; O 114: 1.92 -3.44 -0.20; Ga 7: -3.49 1.12 1.54", "atoms": [{"line": "O 1s of atom 112", "is": "a hydroxyl's O", "neighbours_(and_how_many_O_each_metal_has)": "Ga at 1.84 Å (4 O), Zn at 2.08 Å (4 O); H at 0.981 Å", "from_the_defect_Å": 0.98, "in_the_perfect_film": "Ga at 1.79 Å (4 O), Ga at 1.93 Å (5 O), Zn at 2.00 Å (4 O)", "moved_from_there_Å": 0.34, "initial-state_shift_in_r²SCAN_eV": 1.09, "of_which_the_change_from_the_perfect_film_eV": 1.5, "shift_with_the_hole_eV": {"r²SCAN": 1.66, "LAK": 1.75, "HSE06": 1.69}}, {"line": "Ga 2p of atom 33", "is": "the most changed metal within 4 Å", "neighbours": "O at 1.85, 1.88, 1.90 and 1.94 Å; nearest metal Ga at 2.87 Å", "from_the_defect_Å": 3.09, "in_the_perfect_film": "O at 1.90, 1.93, 1.96, 1.99 and 2.01 Å; nearest metal Ga at 2.93 Å", "moved_from_there_Å": 0.4, "initial-state_shift_in_r²SCAN_eV": 0.42, "of_which_the_change_from_the_perfect_film_eV": 0.58, "shift_with_the_hole_eV": {"r²SCAN": 0.39, "LAK": 0.44, "HSE06": 0.44}}], "other_atoms_within_4_Å": {"columns": "the atom (and its neighbours), its distance from the defect in Å, its initial-state shift in r²SCAN, and the change in that from the perfect film, in eV", "rows": ["O 80 (Ga2Zn) 2.06 0.09 0.32", "Ga 46 (4 O) 2.40 0.10 0.50", "Zn 67 (4 O) 2.52 -0.03 0.28", "O 146 (Ga2Zn) 2.90 -0.25 0.16", "O 108 (Ga2Zn) 2.98 0.35 0.48", "Ga 30 (4 O) 2.99 0.41 0.16", "Ga 34 (4 O) 3.18 0.18 0.50", "O 79 (Ga3) 3.18 0.07 0.14", "O 105 (Ga3, was Ga2) 3.25 0.50 0.94", "O 110 (Ga3) 3.26 -0.17 0.19", "Zn 65 (5 O, was 4 O) 3.30 0.24 -0.20", "O 96 (Ga3) 3.35 0.09 0.41", "O 128 (Ga3) 3.39 0.15 0.11", "O 148 (GaZn2, was Ga2Zn) 3.64 -0.44 -0.50", "O 86 (Ga3) 3.68 0.24 0.03", "O 157 (Ga3) 3.70 0.94 0.28", "O 81 (Ga2Zn) 3.80 -0.30 0.10", "Ga 24 (4 O) 3.82 -0.27 0.07", "O 130 (Ga2Zn) 3.84 -0.17 0.34", "Zn 71 (4 O) 3.85 0.23 -0.04", "O 114 (Ga3) 3.95 -0.01 0.29", "Ga 7 (5 O) 3.98 0.05 0.05"]}, "initial-state_shifts_in_r²SCAN_of_the_cell's_101_O_other_than_a_hydroxyl's": {"mean_change_from_the_perfect_film_of_the_14_within_4_Å_eV": 0.24, "greatest_eV": {"here": 0.94, "at_the_same_sites_in_the_perfect_film": 0.9}, "number_over_+0.8_eV": {"here": 3, "at_the_same_sites_in_the_perfect_film": 2}}, "rough_addition_to_the_shifts_beside_the_defect_if_it_were_alone,_with_no_background_or_free_carriers,_as_a_point_charge_in_the_film's_calculated_static_permittivity_eV": 0.24, "mean_seconds_for_one_hole_on_16_vCPUs,_with_the_last_two_starting_from_r²SCAN's_orbitals": {"the start in PBEsol": 282, "r²SCAN": 340, "LAK": 376, "HSE06": 2748}, "run_times": ["r²SCAN ground state, with core levels and field gradients, in VASP, 2 runs (174 to 175 atoms): 672 to 838 s each on 16 vCPUs (Intel Xeon).", "single points with a core hole in r²SCAN, then LAK, then HSE06, in VASP, 2 runs (175 atoms): 2,556 to 4,940 s each on 16 vCPUs (AMD EPYC, Intel Xeon).", "LAK ground state, with core levels and field gradients, in VASP (175 atoms): 872 s on 16 vCPUs (AMD EPYC).", "HSE06 ground state, with core levels and field gradients, in VASP (175 atoms): 3,635 s on 16 vCPUs (AMD EPYC)."]}